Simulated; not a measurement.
{"formula": "Fe2AuO", "space_group": "Ima2", "property": "magnetic ground state among collinear orders", "method": {"name": "r²SCAN", "program": "dft", "known_error": "On metals of V to Ni other than oxides and halides in our tests, it told rightly whether a magnet has a net moment or is an antiferromagnet in 82 of 96, made strong magnets' net moments 14% too large on average, and gave moments to 13 of 22 that have no magnetic order. Its competing phases and elements may have used any of our builds. Put on one zero, their energies agreed within 0.13 meV per atom in nine of ten, but about one magnetic run in fifty ended in another state."}, "notes": ["The moments are spins alone, and a site's is that within a sphere whose radius is about 0.4 of its atom's shortest bond.", "A label such as Fe2 counts that element's sites, in the structure's order.", "The values with spin–orbit coupling rest on a further run, with no atom moved and the spins started along c. All the others leave it out.", "Moments that are too large can reverse the polarisation's sign, as they do in iron.", "In our tests r²SCAN made most magnetic metals' net moments too large, a few by over half. A weak moment can be several times too large, and even a large one may not be real.", "r²SCAN puts the magnetic metals Cr, Fe and Co too low in energy beside many of their compounds, so this crystal's energy above the hull may be too high."], "caution": "Some of these results are doubtful; see the notes after them.", "structure": {"cell": {"a": 5.675, "b": 9.415, "c": 4.007}, "sites": [["Fe", "4a", 0, 0, 0], ["Fe", "4b", 0.25, 0.1363, 0.4274], ["Au", "4b", 0.25, 0.6455, 0.9829], ["O", "4b", 0.25, 0.1463, 0.9282]], "relaxed_in": "r²SCAN", "starting_structure": "a calculated one from the Alexandria database"}, "values": {"magnetic_order": "ferromagnetic", "kind_of_order_is_decided_in_this_method": true, "net_moment_μB_per_formula_unit": 6.93, "magnetisation_T": 1.51, "site_moments_μB": {"Fe2": 3.19, "Fe1": 3.12, "Au": 0.12, "O": 0.22}, "spin_polarisation_at_fermi_level_percent": -64, "with_spin_orbit": {"sizes_of_spin_moments_μB": {"Fe": 3.15, "O": 0.21}, "net_spin_moment_μB_per_formula_unit": 6.93}, "without_it_on_the_same_k_points": {"sizes_of_spin_moments_μB": {"Fe": 3.15, "O": 0.22}, "net_spin_moment_μB_per_formula_unit": 6.94}, "list_of_orders": [{"order": "parallel spins", "energy_meV_per_magnetic_atom": 0}, {"order": "spins opposed in none of the Fe1–Fe2 pairs at 2.57 Å, all of the Fe2–Fe2 pairs at 2.93 Å, all of the Fe1–Fe2 pairs at 3.72 Å and none of the Fe2–Fe2 pairs at 4.01 Å", "energy_meV_per_magnetic_atom": 46}, {"order": "spins opposed in none of the Fe1–Fe2 pairs at 2.57 Å, half of the Fe2–Fe2 pairs at 2.93 Å, half of the Fe1–Fe2 pairs at 3.72 Å and all of the Fe2–Fe2 pairs at 4.01 Å", "energy_meV_per_magnetic_atom": 63}]}, "ground_state": {"method": "r²SCAN", "program": "dft", "energy_above_hull_meV_per_atom": 236}, "notes_on_the_results": {"notes": ["By their coarse meshes of k-points, the list's energies can be several meV off.", "The polarisation is averaged over about 0.1 eV, and is negative since it favours the minority spin.", "The crystal's relaxation began in space group I-42d with 8 atoms in the primitive cell, and didn't keep that symmetry.", "The pairs that O bridges at over 140° are Fe–O–Fe at 4.01 Å (175°).", "This is the lowest state found from 32 collinear starts. The list's distances and energies, per Fe, are from rougher runs with fewer k-points, on one structure close to the final one. The list leaves out further states, from +91 up.", "Parallel spins gain 239 meV per Fe by a distortion that changes the crystal's symmetry, to which an opposed order led."]}}